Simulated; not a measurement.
{"formula": "LaYO3", "space_group": "Pnma", "property": "point defect", "of": {"defect": "Zr on La's site"}, "method": {"name": "DD-RSH-CAM supercell at one k-point, with the atoms relaxed from where r²SCAN left them after a search in PBEsol, and corrected for its size, with r²SCAN's changes of energy in a larger supercell of 200 atoms", "program": "VASP 6.6.1, with our DFT code for the band gap and the permittivities, and pydefect 0.10.1 for the correction", "known_error": "Seventeen donors' levels were 0.19 eV from measured ones on average, but the six deeper than 0.1 eV were 0.4 off and the worst 1.7; those tests had no larger supercell and no relaxation in the hybrid."}, "notes": ["Charges from +1 to −3 were calculated, in a supercell of 80 atoms whose images lie 11.8 Å apart. There, at one mean-value k-point, away from Γ, VASP relaxed 29 defect structures with PBEsol, and then, with r²SCAN, the best at each charge that the defect held. A relaxation stops, often at its first step in the second functional, once it is predicted to gain under 4 meV more in the first or 8 meV in the second, and that gain is counted. One that runs out of steps may have up to 50 meV left. The size correction (after Kumagai and Oba) uses a static permittivity of 29 to 58 by axis.", "Where Zr has a partly filled d or f shell, its levels are less sure, since its starting structures and spins come from semilocal functionals, and a hybrid too can misplace such a shell. Much of the conduction-band bottom lies on La, whose 4f levels r²SCAN misplaces, so the defect's levels are less sure than usual.", "Only the nearest neighbours are listed, so longer bonds may be left out.", "In our tests on nine oxides of Zn, Cd or main-group metals, DD-RSH-CAM's gap was always wider than the measured one, by 0.7 eV on average. So this gap may be too wide, and levels may lie nearer one edge or both than is given.", "The remaining notes are on the crystal's structure and ground state.", "The gap in r²SCAN is typically 20 to 30% too narrow, by our tests."], "caution": "Some of these results are doubtful; see the notes after them.", "values": {"host_band_gap_eV": 7.63, "stable_charges": [1, -1, -2, -3], "transition_levels": [{"charges": "+1/-1", "above_valence_band_eV": 5.73, "below_conduction_band_eV": 1.9}, {"charges": "-1/-2", "above_valence_band_eV": 6.03, "below_conduction_band_eV": 1.61}, {"charges": "-2/-3", "above_valence_band_eV": 6.35, "below_conduction_band_eV": 1.29}]}, "structure": {"cell": {"a": 6.089, "b": 8.526, "c": 5.884}, "sites": [["La", "4c", 0.049, 0.25, 0.4843], ["Y", "4a", 0, 0, 0], ["O", "4c", 0.4405, 0.25, 0.6296], ["O", "8d", 0.1937, 0.569, 0.692]], "relaxed_in": "r²SCAN", "starting_structure": "a calculated one from the Materials Project"}, "ground_state": {"method": "r²SCAN", "program": "our DFT code", "energy_above_hull_meV_per_atom": 16, "magnetic_order": "none"}, "notes_on_the_results": {"notes": ["VASP then relaxed the perfect cell and five of the defect's structures in DD-RSH-CAM, on the same lattice. The perfect cell's atoms moved by up to 0.02 Å, which gained 0.02 eV, and the defect's structures were given the same moves beforehand. The valence-band top is the perfect cell's highest level, moved by r²SCAN's step from its k-point to the true top. The gap of 7.63 eV is DD-RSH-CAM's by our DFT code on r²SCAN's structure, plus the 0.02 eV by which relaxing widened it at the cell's k-point. DD-RSH-CAM's share of exact exchange falls from 100% at short range to 24% at long range, which is the inverse of the crystal's electronic permittivity, and is half way between at 0.3 Å.", "With r²SCAN, VASP also relaxed the states that are stable or nearly so in a larger supercell, of 200 atoms whose images lie 15.8 Å apart, and corrected them likewise. That changed their energies by +0.15 eV at +1, +0.10 eV at 0, +0.05 eV at −1, −0.04 eV at −2 and −0.17 eV at −3. DD-RSH-CAM wasn't run in that cell, and its energies at those charges are given the same changes. A still larger cell might move a level by up to as much again, either way.", "As the Fermi level rises through the gap, the defect's charge goes from +1 to −1, then −2, then −3. (+1/−1) lies 5.73 eV above the valence-band top and 1.90 eV below the conduction-band bottom. It takes more than one electron at once (negative U), and there the charge 0 lies 0.10 eV higher. (−1/−2) lies 6.03 eV above the valence-band top and 1.61 eV below the conduction-band bottom. (−2/−3) lies 6.35 eV above the valence-band top and 1.29 eV below the conduction-band bottom.", "Counting from the valence-band top, the study from r²SCAN's energies, in HSE06's gap of 6.3 eV, has (+1/0) at 4.95 eV; (0/−1) at 4.96 eV; (−1/−2) at 5.11 eV; (−2/−3) at 5.43 eV. That puts (+1/0) 1.36 eV, (0/−1) 1.35 eV, (−1/−2) 1.20 eV and (−2/−3) 0.88 eV below HSE06's conduction-band bottom.", "At a charge of +1, it has 6 O at 2.05 to 2.28 Å, where La had 6 O at 2.37 to 2.79 Å (of which 1 O is now 3.59 Å away), and lies 0.4 Å off the site. At a charge of −1, it has 3 O at 1.98 to 2.02 Å, where La had 6 O at 2.37 to 2.79 Å (of which 3 O are now 3.89 to 3.99 Å away), and lies 0.7 Å off the site, and 2 O atoms have moved 0.6 to 0.8 Å away from the defect's site. At a charge of −2, with one unpaired electron and 73% of the atoms' spin on one Zr, it has 3 O at 2.04 to 2.07 Å, where La had 6 O at 2.37 to 2.79 Å (of which 3 O are now 3.99 to 4.10 Å away), and lies 0.8 Å off the site, and 3 O atoms have moved 0.6 to 0.8 Å away from the defect's site. At a charge of −3, it has 3 O at 2.05 to 2.14 Å, where La had 6 O at 2.37 to 2.79 Å (of which 3 O are now 4.02 to 4.28 Å away), and lies 0.9 Å off the site, and 3 O atoms have moved 0.7 to 0.8 Å away from the defect's site.", "The defect's own relaxation in DD-RSH-CAM gained 0.04 eV at +1, 0.04 eV at 0, 0.05 eV at −1, 0.06 eV at −2 and 0.05 eV at −3.", "The following capture's numbers are only for information, and aren't settled, since one of its two states isn't counted as stable. At a charge of −1 the defect can capture a hole from the valence-band top, which frees 5.63 eV. The atoms then move, by 14.2 amu^½ Å in mass-weighted distance, and give 1.25 eV to phonons, so the emission peaks at 4.38 eV. Of that relaxation, 0.40 eV is the correction for the cell's size, mostly for the ions' polarisation beyond it. The motion and its forces are only those within the cell. By the forces that set off that motion, the phonons' mean energy is 43 meV, and so the Huang–Rhys factor is 29. That makes the band 0.55 eV wide at half its height in the cold, and 0.66 eV at 300 K. The two states' parabolas cross 3.8 eV up, which is the classical barrier to capture without light. Any error in DD-RSH-CAM's gap passes into these energies. This capture is at the level (0/−1), 5.63 eV above the valence-band top and 2.01 eV below the conduction-band bottom. That isn't among the levels above, since the state at a charge of 0 misses being stable by 0.10 eV where it comes nearest. In that state, with one unpaired electron and 85% of the atoms' spin on one Zr, it has 6 O at 2.07 to 2.45 Å, where La had 6 O at 2.37 to 2.79 Å (of which 1 O is now 3.70 Å away), and lies 0.5 Å off the site."]}, "run_times": {"this_property": ["Our DFT code, r²SCAN DFPT permittivity and Born charges with their ground state (20 atoms, 36 k-points, further k-points of its own for the field's response): 12 s on 16 vCPUs (AMD EPYC).", "Our DFT code, RPA@r²SCAN dielectric matrix at one q-point with its ground state (20 atoms, 2 k-points, 1,274 empty bands, 150 eV screening cutoff): 46 s on 16 vCPUs (Intel Xeon).", "Our DFT code, DD-RSH-CAM single point (20 atoms, 24 k-points): 41 s on 16 vCPUs (AMD EPYC).", "Our DFT code, DD-RSH-CAM's screened stand-in single point with band energies (20 atoms, 24 k-points, bands at 8 k-points): 3.5 min on 16 vCPUs (Intel Xeon).", "Our DFT code, r²SCAN single point (20 atoms, 36 k-points): 6 s on 4 vCPUs (AMD EPYC 9R45).", "Our DFT code, HSE06 single point with band energies (20 atoms, 24 k-points, bands at 8 k-points): 1.9 min on 16 vCPUs (AMD EPYC).", "Our DFT code, r²SCAN single point with band energies (20 atoms, 64 k-points, bands at 4 k-points): 11 s on 4 vCPUs (AMD EPYC).", "Our DFT code, r²SCAN DFPT Γ-point phonons, permittivity and Born charges with their ground state (20 atoms, 36 k-points, further k-points of its own for the field's response): 5 s on one H100 GPU.", "pydefect, finite-size charge corrections, 38 runs: 2 to 3 s each on 4 vCPUs, summing to 93 s.", "Its runs, timed or not, include those on the perfect crystal, and the semilocal search for the defect's structures."]}}